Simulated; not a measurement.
{"reaction": "[SnCl₂(OH)₄]²⁻ + 2 H⁺ + 2 e⁻ ⇌ [SnCl₂(OH)₂]²⁻ + 2 H₂O", "what": "Reduction of Sn(IV) with 2 × chloride, at a net charge of −2, to Sn(II), with a proton for each electron", "ligand": {"name": "chloride", "as_a_neutral_molecule": "HCl", "SMILES_without_its_movable_protons,_and_with_its_donors_numbered": "[Cl-:1]"}, "about": "An equilibrium in water at 25 °C and infinite dilution, of the sort that decides what wet etches, cleans and polishes dissolve and keep in solution. A complex here has one central atom, and is given in its lowest form found, with whatever number of bound waters that has. Ions and ligands are crossed to fill series, so many of these species would really precipitate, polymerise or react further, or form too slowly to be seen, and none of that is considered.", "series": ["Reduction of M(IV) with 2 × chloride, at a net charge of −2, to M(II), with a proton for each electron", "Reduction of Sn(IV) with 2 × L, at a net charge of −2, to Sn(II), with a proton for each electron", "Reduction of Sn(IV) with n × chloride, at a net charge of −2, to Sn(II), with a proton for each electron", "Reduction of Sn(IV) with 2 × chloride, at a net charge of q, to Sn(II), with a proton for each electron"], "method": {"solvent": "There are two models of the water, both inside a continuum. The fuller one gives each solute 12 explicit outer waters, beyond any that are bound to its centre. The other has no outer waters. The continuum has no hydrogen bonds, and hydrates small or highly charged ions too weakly, so without outer waters a reaction that neutralises charge is often too favourable by many powers of ten.", "structures": "The learned potential OrbMol-v2, with a cheap continuum and corrections from DFT, searched the number of bound waters, the donors, the protons' places, the shape and the conformation. The lowest forms were then relaxed in B3LYP-D4 by PySCF, in C-PCM water with SMD's radii, with def2-SVP on H to F, def2-TZVP on heavier atoms (less the main groups' f functions), and diffuse functions on N, chalcogens and halogens. They were ranked by their free energy in ωB97M-V, the main method, less 8 kJ/mol for each bound water, which is our estimate of its gain from outer waters. The lowest was given outer waters, as were any close second and any likely form with one or two more bound waters, which may last only among outer ones. The lowest of those was then taken, by that method and the potential's vibrations, or by DFT's own where those were in doubt. It's used in every method. The model with no outer waters uses the form from which that cluster was begun, which needn't be its own lowest. Except under its clusters, a species is described below as it is with no outer waters.", "outer_waters": "The learned potential searched about 250 arrangements of the outer waters on that form, and B3LYP-D4 relaxed the whole of the likeliest cluster in which the solute keeps its protons and ligands. Its vibrations are from one-sided differences of DFT's forces, less the potential's estimate of their anharmonic error. A solute X has the chemical potential of X(H₂O)₁₂, less that of (H₂O)₁₂ at a twelfth of the liquid's concentration. One minimum so stands for the liquid's many arrangements. Bound waters may come off as it relaxes, which leaves more than 12 outer ones, and those further ones are subtracted at water's own chemical potential. The solute's conformation isn't searched again among the waters, so it may keep an inner hydrogen bond that they would really open. A free ligand, or an ion with only water's ligands, usually has the mean of two or three independent searches. Any CCSD(T) value with outer waters is ωB97M-V's, plus what CCSD(T) changes in the reaction without them, in which each proton is for this counted as H₃O⁺ less H₂O. There is none if a species has another form among the waters.", "free_energies": "All methods share the terms for nuclear motion: a rigid rotor with B3LYP-D4's unscaled harmonic vibrations, from differences of its forces, with Grimme's free-rotor entropy for modes under about 100 cm⁻¹. Small imaginary wavenumbers, which waters' nearly free turns often give, count as real. The terms include the spin's multiplicity and the symmetry number, which for a complex and its clusters is that of its donors on the nearest ideal polyhedron, halved if it's chiral and its ligand isn't. A linear complex has the whole molecule's, if that is larger. Other forms, conformers and orbital degeneracy aren't counted. Solutes are at 1 mol/L, and water is the pure liquid.", "energies": "Final energies are single points by PySCF, in the def2-TZVPD basis with density fitting, in SMD's continuum of water at 25 °C, with SMD18's radii for Br and I and at least 2 Å for each metal. Elements past Kr have def2's scalar-relativistic core potentials, and there is no other relativity, no spin–orbit coupling and no counterpoise correction. The second continuum is C-PCM, with 1.2 times the van der Waals radii (1.32 Å for H, and at least 2.4 Å for metals) and no surface tensions. The values in a vacuum are on the same structures. There most ions with two or more negative charges don't bind their last electrons, which only the basis holds in. CCSD(T) is a composite estimate of its basis limit in a vacuum, with ωB97M-V's solvation energy added: Hartree–Fock in quadruple zeta, MP2's correlation extrapolated from triple and quadruple zeta (both by PySCF), and Psi4's DLPNO-CCSD(T) less its local MP2 in triple zeta, with its normal cut-offs, but for a tight one on pairs and looser ones on triples. The bases are jun-cc-pV(n+d)Z for H, B to F and Al to Cl, cc-pwCVnZ for the d block, and aug-cc-pwCVnZ less its highest diffuse shell for the heavier p block, with core potentials from Cu on. The d block's outer cores and the heavier p block's d shells are correlated, and other cores are frozen. On 14 small reactions of ours, the local approximation was 0.014 eV (0.6% of their mean size) from canonical CCSD(T) on average, and at most 0.04 eV (3%), and bound every complex a little too weakly.", "water": "With outer waters, a water molecule's chemical potential is the step from (H₂O)₁₂ to (H₂O)₁₃, by the means of about 16 searches of each. Without them, it's that of one molecule in the continuum, at 55.34 mol/L.", "electrons": "The electron is at the standard hydrogen electrode, with H₂ gas at 1 bar calculated in the same method.", "properties": "Charges, spins and Wiberg's bond orders are of ωB97M-V's orbitals in SMD, in intrinsic atomic orbitals that are built on the free atoms' Hartree–Fock orbitals. The frontier levels are that calculation's too, where the lowest empty one is often a diffuse state, and the dipole is about the centre of mass.", "tests": "Of 464 species that were searched again with twice the starts, 13 came out over 14 kJ/mol lower with outer waters, which is 2.5 powers of ten in a constant, and 13 as much higher. The largest fall was 25 kJ/mol. Of 925 searches of outer waters on ions that had several, 1 ended over 25 kJ/mol above their middle one, or the lower of two. Such a stray is left out, but wouldn't be noticed in a complex with a ligand, which nearly always has only one. In 189 reactions with no outer waters, ωB97M-V/def2-QZVPPD was 2.9 kJ/mol from the main method on average (4.2% of their free energies' mean size). In 189 reactions with no outer waters, ωB97M-V by Psi4 was 0.9 kJ/mol from the main method on average (1.3% of their free energies' mean size).", "runs": "The runs below include those on rival forms, whose warnings needn't apply to the forms that are used."}, "no_value_with_outer_waters": "No cluster of [SnCl₂(OH)₂]²⁻ lasted in DFT: in 5 attempts, a ligand came off the centre.", "results": [{"model": "with no outer waters", "equation": "[SnCl₂(OH)₄]²⁻ + 2 H⁺ + 2 e⁻ ⇌ [SnCl₂(OH)₂]²⁻ + 2 H₂O", "known_error": "Against 76 potentials that were measured, or follow from measured constants, ωB97M-V's values with no outer waters were 0.47 V off on average (83% of their mean size), with a mean error of +0.43. The other methods' average misses were: PBE0-D3(BJ) 0.36, r²SCAN-D4 0.27, LC-ωPBE-D3(BJ) 0.44, CCSD(T) 0.29 (on 12). Between like-charged cases that differ only in the ion or the ligand, the 104 changes were off by 29% of their measured mean size, and 99% of the 83 of 0.2 V or more had the right sign. Within one oxidation state, the 46 changes were off by 18% of their measured mean size, and 100% of the 35 of 0.2 V or more had the right sign. The check of ωB97M-V, whose marks were 0.3 V, 50% and 85%, was missed. For the 2 with this case's charges, the mean error was −0.19. For the 4 with this ion, the mean error was +0.70. For the 6 with this ligand, the mean error was +0.51, with a standard deviation of 0.38.", "standard potential against the hydrogen electrode, in V": {"ωB97M-V": 0.16, "PBE0-D3(BJ)": 0.22, "r²SCAN-D4": 0.07, "LC-ωPBE-D3(BJ)": 0.06, "CCSD(T)": 0.12}, "agreement": "The 5 methods agree in sign, and span 0.16, or 100% of ωB97M-V's value. They share the structures and the model of the water, whose errors aren't in that spread.", "in_another_continuum": {"ωB97M-V in C-PCM": 0.22}}], "change_per_unit_of_pH_V": -0.059, "free_energy's_parts_kJ_per_mol, with H₂ as the reductant": {"ωB97M-V energy in a vacuum": -6.9, "ωB97M-V SMD solvation": -18.3, "B3LYP-D4 nuclear motion, with spin and symmetry": -5.8, "total with no outer waters": -30.9}, "species": [{"species": "[SnCl₂(OH)₄]²⁻", "spin": "singlet", "coordination_number": 6, "shape": "octahedral", "opposite_each_other": ["Cl and OH", "Cl and OH", "OH and OH"], "bonds_to_the_centre": [{"donor": "Cl", "B3LYP-D4_lengths_Å": [2.571, 2.573], "ωB97M-V_bond_orders": [0.5, 0.5]}, {"donor": "OH", "B3LYP-D4_lengths_Å": [2.061, 2.062, 2.068, 2.069], "ωB97M-V_bond_orders": [0.53, 0.54, 0.54, 0.52]}], "ωB97M-V_charges_e": {"Sn": 1.72, "Cl, on average": -0.62, "OH, on average": -0.62}, "most_positive_proton": {"on": "O", "ωB97M-V_charge_e": 0.377, "B3LYP-D4_bond_length_Å": 0.969}, "ωB97M-V_levels_eV": {"highest filled": -9.699, "lowest empty": 0.423}, "ωB97M-V_dipole_D": 3.25, "ωB97M-V_SMD_solvation_energy_kJ_per_mol": -812.6, "CCSD_T1_diagnostic": 0.0143, "B3LYP-D4_zero_point_energy_kJ_per_mol": 138.2, "symmetry_number": 2, "searched": {"relaxations by the learned potential": 264, "constitutions ranked by DFT": 6, "forms that DFT began to relax": 6}, "B3LYP-D4_harmonic_wavenumbers_cm⁻¹": "100 109 121 147 151 163 172 195 196 214 216 223 226 236 258 447 478 504 514 792 802 832 838 3782 3793 3794 3803", "B3LYP-D4_atoms_Å": "Sn 0.000 0.000 0.000; Cl 0.228 1.139 2.296; Cl -2.391 -0.716 0.616; O 1.861 0.766 -0.483; O -0.879 1.676 -0.832; O -0.034 -1.068 -1.762; O 0.750 -1.716 0.863; H 2.178 1.319 0.246; H -1.834 1.625 -0.673; H -0.477 -0.544 -2.446; H 0.824 -1.575 1.819", "its_clusters_with_outer_waters": [{"hydrogen_bonds_given_to_the_outer_waters": 4, "hydrogen_bonds_taken_from_them": 9, "ωB97M-V_charge_on_them_e": -0.53, "B3LYP-D4_bonds_to_the_centre_Å": {"Cl": [2.552, 2.553], "OH": [2.062, 2.063, 2.071, 2.086]}, "ωB97M-V_chemical_potential_less_that_with_no_outer_waters_kJ_per_mol": -13.5}], "the_first_cluster's_B3LYP-D4_atoms_Å": "Sn 0.000 0.000 0.000; Cl 0.894 1.122 2.111; Cl -2.344 0.220 0.987; O 1.908 -0.121 -0.771; O -0.229 1.878 -0.878; O -0.812 -0.940 -1.657; O 0.182 -1.861 0.871; H 2.247 0.767 -0.983; H -0.731 2.490 -0.301; H -1.119 -0.267 -2.297; H 0.809 -1.836 1.621; O -1.899 3.388 0.932; H -2.193 2.484 1.164; H -1.359 3.667 1.688; O 2.243 2.769 -1.448; H 2.582 3.229 -0.666; H 1.300 2.546 -1.223; O 3.597 -1.952 0.194; H 3.037 -1.208 -0.168; H 3.083 -2.740 -0.083; O -1.626 -4.695 -2.744; H -2.171 -3.999 -2.280; H -2.195 -5.075 -3.430; O -1.803 -3.702 1.110; H -1.382 -4.481 0.683; H -1.095 -3.007 1.087; O 1.458 -1.927 -5.352; H 1.773 -2.701 -5.842; H 1.110 -2.295 -4.502; O 1.526 -3.763 -0.543; H 1.311 -3.510 -1.471; H 1.015 -3.090 -0.019; O 2.465 -1.673 2.717; H 2.220 -0.729 2.728; H 2.958 -1.782 1.866; O -2.804 -2.744 -1.315; H -2.120 -2.033 -1.444; H -2.590 -3.094 -0.419; O -1.474 1.424 -3.216; H -2.414 1.636 -3.118; H -1.053 1.720 -2.364; O 0.502 -2.872 -2.964; H -0.197 -3.555 -3.055; H 0.044 -2.118 -2.494; O -0.457 -5.714 -0.389; H 0.330 -5.119 -0.414; H -0.907 -5.525 -1.240"}, {"species": "[SnCl₂(OH)₂]²⁻", "spin": "singlet", "coordination_number": 4, "shape": "seesaw", "opposite_each_other": ["Cl and Cl"], "bonds_to_the_centre": [{"donor": "Cl", "B3LYP-D4_lengths_Å": [2.739, 2.99], "ωB97M-V_bond_orders": [0.45, 0.28]}, {"donor": "OH", "B3LYP-D4_lengths_Å": [2.134, 2.134], "ωB97M-V_bond_orders": [0.56, 0.56]}], "ωB97M-V_charges_e": {"Sn": 0.86, "Cl, on average": -0.76, "OH, on average": -0.67}, "most_positive_proton": {"on": "O", "ωB97M-V_charge_e": 0.359, "B3LYP-D4_bond_length_Å": 0.972}, "ωB97M-V_levels_eV": {"highest filled": -7.83, "lowest empty": 0.908}, "ωB97M-V_dipole_D": 5.62, "ωB97M-V_SMD_solvation_energy_kJ_per_mol": -769.3, "CCSD_T1_diagnostic": 0.0153, "B3LYP-D4_zero_point_energy_kJ_per_mol": 67.2, "symmetry_number": 2, "searched": {"relaxations by the learned potential": 264, "constitutions ranked by DFT": 8, "forms that DFT began to relax": 9}, "B3LYP-D4_harmonic_wavenumbers_cm⁻¹": "48 61 87 141 151 154 178 286 302 391 426 744 760 3750 3752", "B3LYP-D4_atoms_Å": "Sn 0.000 0.000 0.000; Cl -1.230 2.441 -0.173; Cl 1.209 -2.462 1.191; O -1.500 -0.537 1.419; O 1.287 0.863 1.467; H -1.190 -1.378 1.794; H 1.750 0.106 1.863"}], "run_times": ["a search by a learned potential (OrbMol-v2, with a cheap continuum), with single points by B3LYP-D4 in C-PCM water in PySCF, 3 runs (3 to 11 atoms): 18 to 61 s each on 8 vCPUs (AMD EPYC, Intel Xeon).", "relaxation of the likeliest forms by B3LYP-D4 in C-PCM water, in PySCF, 2 runs (10 to 11 atoms): 83 to 191 s each on 8 vCPUs (AMD EPYC).", "a search by a learned potential (OrbMol-v2, with a cheap continuum), with single points and forces by B3LYP-D4 in C-PCM water in PySCF, 2 runs (10 to 11 atoms): 92 to 108 s each on 8 vCPUs (AMD EPYC, Intel Xeon).", "relaxation of the likeliest forms by B3LYP-D4 in C-PCM water, in PySCF, 2 runs (3 to 7 atoms): 17 to 149 s each on 4 vCPUs (AMD EPYC).", "vibrations by B3LYP-D4 in C-PCM water, in PySCF, 3 runs (2 to 7 atoms): 5 to 92 s each on 4 vCPUs (AMD EPYC, Intel Xeon).", "def2-TZVPD single points in PySCF, in four functionals in SMD water, and in ωB97M-V also in C-PCM and a vacuum, 7 runs (2 to 11 atoms): 5 to 264 s each on 4 vCPUs (AMD EPYC, Intel Xeon).", "vibrations by B3LYP-D4 in C-PCM water, in PySCF (11 atoms): 149 s on 16 vCPUs (Intel Xeon).", "a search of outer waters by a learned potential (OrbMol-v2, with a cheap continuum), 2 runs (43 to 47 atoms): 422 to 906 s each on 32 vCPUs (AMD EPYC, Intel Xeon).", "relaxation with outer waters by B3LYP-D4 in C-PCM water, in PySCF, 2 runs (43 to 47 atoms): 792 to 1,108 s each on 16 vCPUs (AMD EPYC).", "vibrations with outer waters by B3LYP-D4 in C-PCM water, in PySCF, 2 runs (47 atoms): 1,396 to 1,721 s each on 32 vCPUs (AMD EPYC).", "def2-TZVPD single points in PySCF, in three functionals in SMD water (47 atoms): 935 s on 16 vCPUs (Intel Xeon).", "a search for forms with more bound waters by a learned potential (OrbMol-v2, with a cheap continuum), with single points by B3LYP-D4 in C-PCM water in PySCF (10 atoms): 48 s on 8 vCPUs (AMD EPYC).", "relaxation by B3LYP-D4 in C-PCM water, in PySCF (2 atoms): 17 s on 4 vCPUs (AMD EPYC)."]}